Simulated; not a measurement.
{"formula": "Cu2Au4Ge", "space_group": "Cmmm", "property": "Mössbauer parameters", "of": {"nucleus": "197Au"}, "method": {"name": "r²SCAN", "program": "dft", "known_error": "Those of linear gold(I) were 11 to 38% too small, and those of square-planar gold(III) up to 1.9 mm/s off, most of all where the measured one is near zero."}, "notes": ["Spin–orbit coupling is left out, which can move the gradients at and beside Au. In our tests it moved some heavy elements' by next to nothing, and Bi's in Bi₂Se₃ by over half.", "Where the asymmetry is near 1, the signs and Vzz's axis say little."], "values": {"sites": {"Au1": {"isomer_shift_mm_per_s": null, "quadrupole_splitting_mm_per_s": 1.26, "Vzz_1e21_V_per_m2": 10.5, "asymmetry": 0.95, "Vzz_axis": "at 80° to its shortest bond (to Ge)"}, "Au2": {"isomer_shift_mm_per_s": null, "quadrupole_splitting_mm_per_s": 0.76, "Vzz_1e21_V_per_m2": 7.13, "asymmetry": 0.1, "Vzz_axis": "along c"}}}, "structure": {"cell": {"a": 7.376, "b": 7.49, "c": 4.179}, "sites": [["Cu", "4g", 0.3124, 0, 0], ["Au", "4f", 0.25, 0.25, 0.5], ["Au", "4i", 0, 0.1823, 0], ["Ge", "2c", 0.5, 0, 0.5]], "relaxed_in": "r²SCAN", "starting_structure": "a calculated one from the Alexandria database"}, "ground_state": {"method": "r²SCAN", "program": "dft", "energy_above_hull_meV_per_atom": 95, "magnetic_order": "none"}, "notes_on_the_results": {"notes": ["The parameters are for atoms at rest. Velocities are for the γ ray of 77.3 keV. The splitting has the sign of eQVzz, for the ground level's tabulated quadrupole moment Q of +547 mb (Stone, IAEA, INDC(NDS)-0833, 2021). A site's number counts its element's sites in the structure's order.", "At Au1 the isomer shift comes out as +1.34 mm/s.", "At Au2 the isomer shift comes out as +0.85 mm/s.", "By Löwdin's projections in the DFT code, Au1's d orbitals hold 9.70 electrons, and dxy + dx²−y² − (dxz + dyz)/2 − dz² is −0.08, with z along the axis of Vzz; Au2's d orbitals hold 9.75 electrons, and dxy + dx²−y² − (dxz + dyz)/2 − dz² is −0.03, with z along the axis of Vzz. These counts move charge from anions to cations, so they compare only between sites with like neighbours, and to about 0.03 electron. A positive imbalance makes Vzz more positive, but uneven p orbitals, which aren't counted, often outweigh it.", "The isomer shift is against a source in Pt, from the density at the nucleus by a straight line that is fitted to the measured shifts of 12 sites. It misses those by nearly a fifth of their range, so the shift isn't given as a value."]}, "run_times": {"this_property": ["r²SCAN single point with electric field gradients (7 atoms, 3,328 k-points): 2.6 min on 4 vCPUs (Intel Xeon).", "r²SCAN single point with electric field gradients on a coarser k-mesh as a check (7 atoms, 1,584 k-points): 1.7 min on 4 vCPUs (Intel Xeon).", "r²SCAN single point (7 atoms, 800 k-points): 28 s on 4 vCPUs (AMD EPYC).", "Together these used 19 vCPU-minutes."]}}